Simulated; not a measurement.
{"formula": "Tl2CdBr3F", "space_group": "Immm", "property": "refractive index and optical absorption", "method": {"name": "r²SCAN+rVV10 by independent particles, moved to HSE06's gap, without excitons, local fields, phonons or spin–orbit coupling", "program": "dft", "known_error": "In our tests on 54 crystals with direct gaps over 1.2 eV, it missed the refractive index measured below the gap by 3% on average, while Abbe numbers were about a quarter too high, and absorption near the edge was often only half the measured."}, "notes": ["If p, d or f levels of Tl form a band edge, spin–orbit coupling mixes them, which can shrink the spread between polarisations.", "The onsets share the error of HSE06's gap. In our tests on ten halides of Tl or Pb, HSE06 without spin–orbit coupling missed the measured gap by 0.3 eV on average, either way.", "In our tests on five halides of Tl or Pb, HSE06's gap with the coupling was 0.4 to 1.0 eV narrower than the measured one.", "Coordinates of k are in the reciprocal axes of the conventional cell.", "The remaining notes are on the crystal's structure and ground state.", "Without spin–orbit coupling, the gap in r²SCAN+rVV10 of a halide of Tl or Pb is typically about 10% too narrow.", "With spin–orbit coupling a gap in r²SCAN+rVV10 is usually too narrow, so it needn't be nearer the real one than the gap without."], "caution": "Some of these results are doubtful; see the notes after them.", "values": {"refractive_index_at_long_wavelengths": 2.1, "electronic_permittivity": 4.42, "refractive_index_at_589_nm": 2.19, "refractive_index_at_589_nm_by_polarisation": {"along a": 2.13, "along b": 2.2, "along c": 2.24}, "birefringence_at_long_wavelengths": 0.102, "birefringence_at_589_nm": 0.115, "abbe_number": 17, "onset_of_direct_absorption_at_1_per_μm_eV": 3.59, "onset_above_band_gap_eV": 0.32, "onset_of_direct_absorption_at_10_per_μm_eV": 4.37, "direct_absorption_at_589_nm_per_μm": 0, "efficiency_of_an_ideal_solar_cell_0.5_μm_thick_by_direct_absorption_percent": 0.8}, "structure": {"cell": {"a": 4.315, "b": 5.425, "c": 17.179}, "sites": [["Tl", "4i", 0, 0, 0.3524], ["Cd", "2a", 0, 0, 0], ["Br", "2d", 0.5, 0, 0.5], ["Br", "4i", 0, 0, 0.1628], ["F", "2b", 0, 0.5, 0.5]], "relaxed_in": "r²SCAN+rVV10", "starting_structure": "a calculated one from the Alexandria database"}, "ground_state": {"method": "r²SCAN+rVV10", "program": "dft", "energy_above_hull_meV_per_atom": 50, "magnetic_order": "none"}, "notes_on_the_results": {"notes": ["Every transition is moved up by 0.47 eV, which makes the least direct gap 3.55 eV, as in HSE06. The band gap in HSE06 is 3.27 eV, and without phonons nothing is absorbed between the two.", "The transition across r²SCAN+rVV10's least direct gap, at a point near k = (0.5, 0, 0), is allowed: its Kane energy 2|p|²/m is 1.57 eV, as a mean over polarisations (4.7 along a, 0.00 along b and 0.00 along c).", "Some polarisation reaches 1 per μm at 3.55 eV, and at 4.08 eV all of them do, a spread of 0.52 eV. By axis, it is first reached at 3.55 eV along a, 4.08 eV along b and 3.88 eV along c.", "Up to 11 eV, the mean ε₂, smoothed by 0.1 eV, has peaks of 8.3 at 5.8 eV and 3.5 at 10.0 eV.", "Spin–orbit coupling, which is left out, narrows the least direct gap by 0.27 eV, and may move the onsets by as much."]}, "run_times": {"this_property": ["HSE06 single point with band energies (7 atoms, 64 k-points, bands at 3 k-points): 18 s on 16 vCPUs (Intel Xeon).", "r²SCAN+rVV10 single point with independent-particle optics (7 atoms, 80 k-points, 40-point k-mesh for the optics, 74 bands, k·p interpolation between the k-points): 68 s on 4 vCPUs (Intel Xeon).", "r²SCAN+rVV10 single point with independent-particle optics (7 atoms, 80 k-points, 1 k-point for the optics, 16 empty bands): 25 s on 4 vCPUs (Intel Xeon).", "Together these used 11 vCPU-minutes."]}}